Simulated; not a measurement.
{"formula": "LiFeF6", "space_group": "P4_2nm", "property": "Bader charges", "method": {"name": "r²SCAN+U (U = 2.5 eV on Fe), with Bader's analysis of the density", "program": "our DFT code", "known_error": "In our tests on over 100 crystals, our DFT code's and VASP's mean charges of an element differed by 0.01 e in the median, and by about 0.3 e at most, in perchlorates, where our DFT code's match a calculation with all the electrons."}, "notes": ["A Bader charge is not an oxidation state: in a salt it's usually smaller, and in an alloy it also counts how the atoms share the space.", "Our own script averages the atoms' charges, and gives any maximum of the density on a bond between two like atoms of a non-metal or metalloid to those atoms.", "The remaining notes are on the crystal's structure and ground state.", "In our tests on five chlorides and bromides, the gap in r²SCAN with a U was up to 1.5 eV too narrow. We have tested no fluoride, whose gap may be several eV too narrow.", "r²SCAN+U can choose the wrong magnetic order, or give one to a crystal that really has none."], "caution": "The crystal's structure or ground state is in some doubt; see the notes after the results.", "structure": {"cell": {"a": 4.669, "c": 8.422}, "sites": [["Li", "2a", 0, 0, 0], ["Fe", "2a", 0, 0, 0.3539], ["F", "4c", 0.1816, 0.1816, 0.2016], ["F", "4c", 0.1904, 0.1904, 0.4992], ["F", "4c", 0.2341, 0.2341, 0.8544]], "relaxed_in": "r²SCAN+U (U = 2.5 eV on Fe)", "starting_structure": "a calculated one from the Materials Project"}, "values": {"mean_charges_e": {"Li": 0.93, "Fe": 2.32, "F": -0.54}, "mean_basin_volumes_Å3": {"Li": 3.0, "Fe": 5.6, "F": 13.8}}, "ground_state": {"method": "r²SCAN+U", "program": "our DFT code", "energy_above_hull_meV_per_atom": 9, "magnetic_order": "ferromagnetic", "kind_of_order_is_decided_in_this_method": false}, "notes_on_the_results": {"notes": ["The remaining notes are on the crystal's structure and ground state.", "The crystal lies 9 meV per atom above another structure of this formula, one built by analogy with a form of LiMnF₆, in space group R-3.", "The magnetic order is undecided, since the lowest states are too close to rank with confidence.", "The gap depends on the order: in r²SCAN+U and on the same k-points, another state, with opposed spins and no net moment, has a gap that is 0.10 eV wider."]}, "run_times": {"this_property": ["Our DFT code, r²SCAN+U single point with Bader charges (16 atoms, 256 k-points, spin-polarised): 86 s on 4 vCPUs (Intel Xeon)."]}}